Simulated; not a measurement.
{"formula": "SrV2O(PO4)2", "space_group": "Pnma", "property": "surface energy and band edges", "of": {"face": "(1 0 1)", "terminations": ["O (out of VO), with O (out of 4 O) at 0.14 Å, Sr at 1.26 Å, OP2 at 1.55 Å, VO5 at 2.00 Å, half a plane of O at 2.35 Å and O at 2.46 Å beneath it as cut", "half a plane of O, with P at 1.56 Å, VO at 1.89 Å, 4 O at 2.04 Å, 3 O (out of 4 O) at 2.21 Å, V (out of VO) at 2.38 Å and P at 2.69 Å beneath it as cut"]}, "method": {"name": "r²SCAN+U (U = 1 eV on V) on a slab", "program": "dft"}, "notes": ["The cut isn't flat, but goes round some atoms.", "The cut breaks 6.6 V–O (1.88 to 2.19 Å) and 5.7 Sr–O (2.52 to 2.61 Å) bonds per nm², for the two new faces together.", "The slab's two sides differ, so its energy and stress are their means, and any pair of numbers is in the order of the terminations.", "In the slab, the orbitals that have a U started from the crystal's own filling. The free atoms were slightly shaken. The outer ions' other fillings weren't searched, and one may lie lower.", "The slab is bare and stoichiometric. A learned potential (PET-OMat) chose its cut and starting positions, from which r²SCAN+U relaxed it, with its middle held.", "The remaining notes are on the crystal's structure and ground state.", "In our tests on oxides, the gap in r²SCAN with a U missed measured ones by 0.5 eV on average, and was about as often too wide as too narrow.", "r²SCAN+U can choose the wrong magnetic order, or give one to a crystal that really has none."], "caution": "Some of these results are doubtful; see the notes after them.", "structure": {"cell": {"a": 14.227, "b": 6.569, "c": 7.538}, "sites": [["Sr", "4c", 0.2189, 0.25, 0.1227], ["V", "4a", 0, 0, 0], ["V", "4c", 0.1169, 0.25, 0.6551], ["P", "4c", 0.3099, 0.25, 0.6111], ["P", "4c", 0.4386, 0.25, 0.1461], ["O", "4c", 0.0126, 0.25, 0.4975], ["O", "4c", 0.0551, 0.25, 0.8759], ["O", "4c", 0.2339, 0.25, 0.4656], ["O", "4c", 0.2508, 0.25, 0.7822], ["O", "4c", 0.4902, 0.25, 0.3283], ["O", "8d", 0.1262, 0.5638, 0.6393], ["O", "8d", 0.1264, 0.5611, 0.1014]], "relaxed_in": "r²SCAN+U (U = 1 eV on V)", "starting_structure": "a measured one from the Crystallography Open Database", "slab": {"atoms": 112, "thickness_A": 13.3, "surface_cell": {"a": 6.57, "b": 16.1, "gamma": 90.0}}}, "values": {"mean_surface_energy_J_per_m2": null, "ionisation_energy_eV": null, "electron_affinity_eV": null}, "ground_state": {"method": "r²SCAN+U", "program": "dft", "energy_above_hull_meV_per_atom": 0, "magnetic_order": "ferromagnetic", "kind_of_order_is_decided_in_this_method": false}, "notes_on_the_results": {"notes": ["Those differ slightly, which adds to the error of any difference between the runs, and can by itself fail a check.", "The slab, or the cell that it's set against, may not have kept the crystal's state of spins and orbitals. So its figures are unreliable, and none is given as a value.", "The remaining notes are on the crystal's structure and ground state.", "The magnetic order is undecided, since the lowest states are too close to rank with confidence."], "on_the_method": {"known_error": "None applies, since it gives no value."}}, "run_times": {"this_property": ["The learned potential PET-OMat, first guess at the structure, which DFT may not use (56 atoms): 19 s on 4 vCPUs (AMD EPYC).", "The learned potential PET-OMat, screening and relaxations of candidate slabs, 5 runs: from 14 s (at most 96 atoms) to 31 min (at most 200 atoms, 12 faces) on 16 vCPUs (AMD EPYC), summing to 47 min.", "r²SCAN+U relaxation in a fixed cell, 8 runs (spin-polarised): from 4.1 min (56 atoms, 50 k-points, 7 steps) to 24 min (112 atoms, 8 k-points, cell with vacuum, 13 steps) on 16 vCPUs, summing to 1.7 h.", "r²SCAN+U single point, 12 runs (spin-polarised): from 46 s (56 atoms, 60 k-points) to 7.2 min (168 atoms, 10 k-points, cell with vacuum) on 16 vCPUs, summing to 35 min.", "r²SCAN+U single point, 3 runs (168 atoms, spin-polarised, cell with vacuum): from 18 min (10 k-points) to 90 min (36 k-points) on 32 vCPUs, summing to 2.2 h.", "r²SCAN+U single point with band energies, 4 runs (spin-polarised): from 20 s (56 atoms, 18 k-points, bands at 1 k-point) to 16 min (168 atoms, 10 k-points, bands at 17 k-points, cell with vacuum) on 16 vCPUs, summing to 32 min.", "HSE06 single point (56 atoms, 18 k-points, spin-polarised): 92 s on 32 vCPUs (AMD EPYC).", "HSE06 single point, with its SCF unconverged (112 atoms, 6 k-points, spin-polarised, cell with vacuum): 36 min on 32 vCPUs (Intel Xeon).", "HSE06 single point (112 atoms, 6 k-points, spin-polarised, cell with vacuum): 6.2 h on 32 vCPUs (Intel Xeon).", "r²SCAN+U single point, with its SCF unconverged, 2 runs (112 atoms, spin-polarised, cell with vacuum): 2.9 h (20 k-points) and 5.4 h (72 k-points) on 32 vCPUs.", "r²SCAN+U single point, out of memory, 2 runs (112 atoms, spin-polarised, cell with vacuum): 8 s (20 k-points) and 63 s (72 k-points) on 32 vCPUs.", "r²SCAN+U single point, 2 runs (112 atoms, spin-polarised, cell with vacuum): 92 min (20 k-points) and 2.0 h (72 k-points) on 32 vCPUs.", "HSE06 single point, unfinished (56 atoms, 9 k-points, spin-polarised, cell with vacuum): 20 h on 16 vCPUs (Intel Xeon).", "Together these used 1046 vCPU-hours.", "These runs were for 5 cuts of its faces together."]}}